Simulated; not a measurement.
{"reaction": "HfH(NMe2)3 → HfH(NMe2)2 + NMe2", "what": "Loss of NMe2 from tris(dimethylamido)hydridohafnium as a radical, in the gas", "ligands": {"NMe2": "dimethylamido"}, "about": "Each species is calculated as one uncharged molecule in vacuum, in its lowest form found, whatever its form in a real solid, liquid or vapour. Molecules are chosen to fill series, and some have never been made.", "series": ["Loss of NMe2 from MH(NMe2)3 as a radical, in the gas", "Loss of X from HfHX3 as a radical, in the gas", "Loss of NMe2 from Hf(NMe2)3Z as a radical, in the gas"], "method": {"program": "The DFT code, in Gaussian basis sets, with all electrons and scalar relativity (X2C).", "structures": "Shapes, conformers and spins were searched with the learned potential OrbMol-v2. The lowest few of each spin were then relaxed in PBE0-D3(BJ), which also gave the harmonic vibrations. That used x2c-TZVPPall on C and H, and the energies' basis on other atoms.", "energies": "Single points on those structures, each with a search for lower electronic states, in x2c-TZVPPall (quadruple zeta from K on) with added diffuse functions, and with no counterpoise correction. Open shells are unrestricted, and so is a singlet where that lowers it. Each species has the spin that is lowest in ωB97M-V, which is the main method. ωB97M(2) is a double hybrid. Its second-order term can fail badly for a partly filled d shell, above all in the first row.", "CCSD(T)": "On restricted Hartree–Fock orbitals, in x2c-TZVPPall, plus MP2's change on going to x2c-QZVPPall with added diffuse functions. Hf to Hg instead have cc-pwCVTZ-PP and cc-pwCVQZ-PP, with core potentials. The valence is correlated, with any shells just under it, and the rest is frozen. It isn't extrapolated to a complete basis.", "thermal_terms": "An ideal gas at 1 bar, of rigid rotors with PBE0-D3(BJ)'s unscaled harmonic vibrations. The entropy of modes under about 100 cm⁻¹ is damped by Grimme's formula. Only one conformer counts, so entropies and free energies of floppy molecules are rough. All the methods share these terms, and the spin–orbit shift.", "charges_and_bond_orders": "Intrinsic charges and spin populations come from the DFT code's own form of intrinsic atomic orbitals, and bond orders are Wiberg–Mayer indices in similar orbitals.", "spin_orbit_coupling": "Its shift is that of self-consistent two-component PBE0, in a triple-zeta basis with spin–orbit core potentials on heavy atoms. A light degenerate radical has its first-order lowering instead, and a free F, Cl or Br atom has its hydride's shift plus that lowering (an atom's from the DFT code's built-in PBE atom)."}, "check_against_measurements": "This reaction counts as unchecked, as the check had too few cases like it. On 30 measured transition metals' bond enthalpies (nearly all to F, Cl or methyl, and none of them to Zr or Hf), ωB97M-V is off by a mean of 18 kJ/mol (4.8%), and passes the marks that were set beforehand.", "check_of_the_search": "Of 139 random reactions that were searched again, with 2.5 times the effort and other random starts, 0 of 263 species and 2 of 32 saddles came out over 4 kJ/mol lower. The largest fall in a barrier was 41 kJ/mol (13%). The reaction enthalpies moved by a mean of 0.1 kJ/mol (0.04%). That leaves out 1 whose repeat hadn't ended.", "products_less_reactants": {"enthalpy_at_298_K_kJ_per_mol": {"ωB97M-V": 413.6, "PBE0-D3(BJ)": 393.3, "r²SCAN-D4": 384.0, "ωB97M(2)": 421.8, "CCSD(T)": 420.7}, "agreement": "The 5 values agree on its sign. They span 38 kJ/mol, or 9% of ωB97M-V's.", "its_parts_kJ_per_mol": {"ωB97M-V electronic energy": 424.6, "spin–orbit shift": -0.1, "PBE0-D3(BJ) zero-point energy": -13.1, "heating to 298 K": 2.2}, "PBE0-D3(BJ)_entropy_at_298_K_J_per_mol_K": 197, "ωB97M-V_Gibbs_energy_at_1_bar_kJ_per_mol": {"298 K": 355, "500 K": 314, "700 K": 274}, "D3(BJ)_dispersion's_part_of_PBE0's_value_kJ_per_mol": 17.7}, "the_broken_bond_in_PBE0-D3(BJ)": {"ligand": "NMe2", "distances_Å": {"Hf–N": 2.016}, "bond_order": 1.02, "relaxed_force_constant_N_per_m": 316, "ligand's_intrinsic_charge_e": -0.29, "ligand's_Bader_charge_e": -0.58, "electronic_energy_to_part_the_unrelaxed_fragments_kJ_per_mol": 427, "their_relaxation_afterwards_kJ_per_mol": {"the rest": -21, "the ligand": -2}}, "ceilings_on_the_rate": {"method": "A rough ceiling, as no path was searched: the equilibrium constant, times the rate at which the two products would rejoin if every collision of hard spheres 5 Å across did so, and at most kT/h. A barrier to rejoining, a change of spin or the need to line up makes the real rate lower, perhaps by powers of ten. It's the forward rate alone, in the high-pressure limit, so a small molecule at a reactor's pressure can be far slower, and a surface far faster. The rates aren't checked against measurements, and an error of 10 kJ/mol changes one 8-fold at 300 °C. The methods share their entropies, whose error can be tenfold too, and isn't in the spread.", "200 °C": {"log10_of_the_rate_per_s": {"ωB97M-V": -25.5, "PBE0-D3(BJ)": -23.2, "r²SCAN-D4": -22.2, "ωB97M(2)": -26.4, "CCSD(T)": -26.2}, "spread_across_methods_in_powers_of_ten": 4.2, "in_ωB97M-V": {"set_by": "the products' parting", "ΔH_kJ_per_mol": 412, "log10_of_the_prefactor_of_exp(−ΔH/RT)_per_s": 20.0}}, "300 °C": {"log10_of_the_rate_per_s": {"ωB97M-V": -17.5, "PBE0-D3(BJ)": -15.7, "r²SCAN-D4": -14.8, "ωB97M(2)": -18.3, "CCSD(T)": -18.2}, "spread_across_methods_in_powers_of_ten": 3.4, "in_ωB97M-V": {"set_by": "the products' parting", "ΔH_kJ_per_mol": 411, "log10_of_the_prefactor_of_exp(−ΔH/RT)_per_s": 19.9}}, "400 °C": {"log10_of_the_rate_per_s": {"ωB97M-V": -12.0, "PBE0-D3(BJ)": -10.4, "r²SCAN-D4": -9.7, "ωB97M(2)": -12.6, "CCSD(T)": -12.5}, "spread_across_methods_in_powers_of_ten": 2.9, "in_ωB97M-V": {"set_by": "the products' parting", "ΔH_kJ_per_mol": 410, "log10_of_the_prefactor_of_exp(−ΔH/RT)_per_s": 19.8}}}, "species": [{"species": "HfH(NMe2)3", "name": "tris(dimethylamido)hydridohafnium", "formula": "C6H19HfN3", "spin": "singlet", "starts_relaxed": {"by the learned potential": 32, "by DFT, until clearly higher": 1}, "in_PBE0-D3(BJ)": {"bonds_to_the_centre": [{"ligand": "H", "count": 1, "distances_Å": {"Hf–H": 1.872}, "bond_order": 0.78, "relaxed_force_constant_N_per_m": 151, "ligand's_intrinsic_charge_e": -0.39}, {"ligand": "NMe2", "count": 3, "distances_Å": {"Hf–N": 2.015}, "bond_order": 1.02, "relaxed_force_constant_N_per_m": 317, "ligand's_intrinsic_charge_e": -0.29}], "angles_degrees": {"H–Hf–N": [107, 108], "N–Hf–N": [111, 112]}, "centre's_charge_e": {"intrinsic": 1.27, "Bader": 2.35}, "dipole_moment_D": 2.06, "highest_filled_level_eV": -6.21, "orbital_gap_eV": 5.93, "zero_point_energy_kJ_per_mol": 656.1, "entropy_at_298_K_J_per_mol_K": 531, "strongest_harmonic_infrared_bands_[cm⁻¹,km/mol]": [[561, 232], [981, 352], [1633, 328], [2972, 527], [3013, 228]], "atoms_Å": "Hf 0.000 0.000 0.000; H -0.229 1.854 0.106; C -0.241 -0.043 -2.903; N 0.678 -0.415 -1.851; C 1.890 -1.005 -2.351; H 0.199 0.689 -3.593; H -0.562 -0.912 -3.495; H -1.146 0.421 -2.488; H 2.434 -0.319 -3.015; H 2.555 -1.274 -1.528; H 1.687 -1.920 -2.926; C 2.643 0.070 1.224; N 1.340 -0.526 1.411; C 1.273 -1.369 2.574; H 3.426 -0.688 1.081; H 2.934 0.696 2.078; H 2.654 0.721 0.340; H 0.275 -1.800 2.680; H 1.499 -0.811 3.494; H 1.990 -2.200 2.515; C -2.663 -1.676 -0.461; N -1.797 -0.849 0.334; C -2.336 -0.572 1.646; H -3.644 -1.207 -0.619; H -2.843 -2.650 0.015; H -2.220 -1.865 -1.441; H -1.659 0.076 2.220; H -3.300 -0.049 1.592; H -2.484 -1.489 2.233"}}, {"species": "HfH(NMe2)2", "name": "bis(dimethylamido)hydridohafnium", "formula": "C4H13HfN2", "spin": "doublet", "⟨S²⟩_in_ωB97M-V": 0.752, "starts_relaxed": {"by the learned potential": 32, "by DFT, until clearly higher": 1}, "in_PBE0-D3(BJ)": {"bonds_to_the_centre": [{"ligand": "H", "count": 1, "distances_Å": {"Hf–H": 1.874}, "bond_order": 0.83, "relaxed_force_constant_N_per_m": 152, "ligand's_intrinsic_charge_e": -0.37}, {"ligand": "NMe2", "count": 2, "distances_Å": {"Hf–N": 2.001}, "bond_order": 1.08, "relaxed_force_constant_N_per_m": 333, "ligand's_intrinsic_charge_e": -0.28}], "angles_degrees": {"H–Hf–N": [119], "N–Hf–N": [122]}, "centre's_charge_e": {"intrinsic": 0.93, "Bader": 1.79}, "centre's_intrinsic_spin_population": 1.05, "dipole_moment_D": 1.9, "highest_filled_level_eV": -4.23, "orbital_gap_eV": 3.24, "zero_point_energy_kJ_per_mol": 440.2, "entropy_at_298_K_J_per_mol_K": 449, "strongest_harmonic_infrared_bands_[cm⁻¹,km/mol]": [[600, 117], [978, 230], [1614, 352], [2982, 200], [3028, 233]], "atoms_Å": "Hf 0.000 0.000 0.000; H -1.222 -0.632 1.272; C 0.254 2.531 1.382; N 0.753 1.841 0.216; C 1.688 2.616 -0.552; H 1.060 2.793 2.080; H -0.280 3.453 1.117; H -0.456 1.899 1.936; H 2.035 2.053 -1.422; H 1.238 3.548 -0.919; H 2.573 2.887 0.040; C -0.149 -2.476 -1.492; N 0.511 -1.192 -1.523; C 1.403 -1.033 -2.638; H -0.822 -2.548 -0.625; H -0.764 -2.643 -2.387; H 0.567 -3.305 -1.411; H 0.875 -1.130 -3.596; H 1.874 -0.047 -2.620; H 2.205 -1.783 -2.626"}}, {"species": "NMe2", "name": "dimethylaminyl radical", "formula": "C2H6N", "smiles": "C[N]C", "spin": "doublet", "⟨S²⟩_in_ωB97M-V": 0.754}], "run_times": ["search over shapes, conformers and spins, with the learned potential OrbMol-v2, 3 runs (9 to 29 atoms): 11 to 256 s each on 4 vCPUs (AMD EPYC).", "PBE0-D3(BJ) relaxations and vibrations, in the DFT code (29 atoms): 204 s on 16 vCPUs (AMD EPYC).", "single points in four functionals, with PBE0's charges and bond orders, in the DFT code (29 atoms): 120 s on 16 vCPUs (AMD EPYC).", "PBE0-D3(BJ) relaxations and vibrations, in the DFT code (20 atoms): 654 s on 8 vCPUs (AMD EPYC).", "single points in four functionals, with PBE0's charges and bond orders, in the DFT code (20 atoms): 355 s on 8 vCPUs (AMD EPYC).", "PBE0-D3(BJ) relaxations and vibrations, in the DFT code (9 atoms): 16 s on 4 vCPUs (AMD EPYC).", "single points in four functionals, with PBE0's charges and bond orders, in the DFT code (9 atoms): 31 s on 4 vCPUs (AMD EPYC).", "PBE0 single points without and with spin–orbit coupling, in the DFT code, 2 runs (20 to 29 atoms): 20 to 110 s each on 8 vCPUs (AMD EPYC).", "CCSD(T) in a triple-zeta basis, and MP2 in a quadruple-zeta one, in the DFT code (29 atoms): 48 s on one H200.", "CCSD(T) in a triple-zeta basis, and MP2 in a quadruple-zeta one, in the DFT code (20 atoms): 83 s on one H100.", "PBE0 single points without and with spin–orbit coupling, in the DFT code (9 atoms): 23 s on 4 vCPUs (AMD EPYC).", "CCSD(T) in a triple-zeta basis, and MP2 in a quadruple-zeta one, in the DFT code (9 atoms): 28 s on 8 vCPUs (AMD EPYC).", "PBE0-D3(BJ) single points of the two unrelaxed fragments, in the DFT code (20 atoms): 23 s on 8 vCPUs (AMD EPYC)."]}